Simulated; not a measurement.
{"formula": "RbCuH2F8", "space_group": "C2/m", "property": "orbital make-up of the electronic states", "method": {"name": "r²SCAN, with Löwdin's projections of the states", "program": "our DFT code", "known_error": "In our tests on 61 crystals, our DFT code and VASP agreed within 0.05 eV on a centre and 1 point on a share nine times in ten, but another choice of orbitals often changes a share by 10 to 60% of itself, and typically moves a centre by 0.1 eV, or by 0.3 for an early metal's d and 0.7 for a metal's p."}, "notes": ["Our DFT code projects the states on free atoms' orbitals, made orthogonal by Löwdin's method, and our own script averages over energy, so counts and shares are approximate.", "A shell's centre is the mean energy of the middle 80% of its filled states, over all its element's atoms, and its marks are the means around their 10% and 90% points. Its count includes its share of the bonds, so a formally empty shell has one too.", "What a shell has below the lowest energy that is counted, as in the 2s bands of N, O and F, is left out, so its count can be short.", "Energies are from the valence-band top, and states are counted down to −12 eV, or −17 for Rb 4p. A shell may have gaps between its marks, so its centre is a mean and needn't be a level. Weight in a distant band can pull a mark far out, and the centre too.", "The shares of the highest filled and the lowest empty state are means over any states that are degenerate with them. Those within 0.3 eV can differ, since a flatter band nearby can outweigh that state.", "The rest of the states lies in shells that aren't named, such as most elements' outer s, or in no orbital, as between the atoms. Most metals' empty p shells aren't projected on, so their neighbours' counts and shares take in part of that weight.", "These states are calculated without spin–orbit coupling, which would split Rb 4p.", "The remaining notes are on the crystal's structure and ground state.", "In our tests on oxides and fluorides of Cu or Ag that is beyond divalent, the gap in r²SCAN was typically 45 to 65% narrower than HSE06's, which may itself be too wide."], "values": {"filled_shells": {"Rb 4p": {"electrons_per_atom": 6.0, "centre_eV": -6.1, "lower_mark_eV": -6.2, "upper_mark_eV": -5.7}, "Cu 3d": {"electrons_per_atom": 8.4, "centre_eV": -4.92, "lower_mark_eV": -5.7, "upper_mark_eV": -2.0}, "H 1s": {"electrons_per_atom": 0.3, "centre_eV": -4.96, "lower_mark_eV": -5.7, "upper_mark_eV": -4.2}, "F 2p": {"electrons_per_atom": 5.5, "centre_eV": -1.55, "lower_mark_eV": -4.7, "upper_mark_eV": -0.3}}, "shares_within_0.3_eV_of_the_valence_band_top_percent": {"F 2p": 99, "Cu 3d": 1}, "shares_within_0.3_eV_of_the_conduction_band_bottom_percent": {"F 2p": 66, "Cu 3d": 32, "the rest": 2}, "shares_of_the_highest_filled_state_percent": {"F 2p": 99, "Cu 3d": 1}, "shares_of_the_lowest_empty_state_percent": {"F 2p": 65, "Cu 3d": 33, "the rest": 2}}, "structure": {"cell": {"a": 8.447, "b": 5.267, "c": 7.757, "beta": 102.82}, "sites": [["Rb", "2a", 0, 0, 0], ["Cu", "2c", 0, 0, 0.5], ["H", "4i", 0.2895, 0, 0.7547], ["F", "4i", 0.2143, 0, 0.5487], ["F", "4i", 0.3222, 0, 0.8807], ["F", "8j", -0.0041, 0.2337, 0.337]], "relaxed_in": "r²SCAN", "starting_structure": "a calculated one from the Alexandria database"}, "ground_state": {"method": "r²SCAN", "program": "our DFT code", "energy_above_hull_meV_per_atom": 54, "magnetic_order": "none"}, "notes_on_the_results": {"notes": ["The highest energy at which Rb 4p holds most of the states is −6.01 eV, and the next band begins 0.10 eV above that."]}, "run_times": {"this_property": ["Our DFT code, r²SCAN single point with density of states (12 atoms, 144 k-points, 1,352-point k-mesh for the density of states): 23 s on 16 vCPUs (Intel Xeon)."]}}